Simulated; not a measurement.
{"formula": "Hf4Fe7Si6", "space_group": "Im-3m", "property": "magnetocrystalline anisotropy and orbital moments", "method": {"name": "r²SCAN with spin–orbit coupling, by second variation with a local stand-in for r²SCAN's exchange–correlation kernel in the spins' response", "program": "dft", "known_error": "We haven't tested its orbital moments against measurements."}, "notes": ["In the calculated order, spins are parallel out to 3.86 Å, and opposed in all of the Fe1–Fe2 pairs at 4.32 Å and in none of the Fe2–Fe2 pairs at 4.73 Å. An element's sites are numbered as they come in the structure. The real crystal's pattern can be another.", "Orbital moments are means over a site's atoms, within atomic spheres, in second variation, and positive where parallel to the atom's spin.", "The finest k-mesh has 216 points, with 131 empty bands and a smearing of 0.1 eV.", "The remaining notes are on the crystal's structure and ground state.", "r²SCAN puts the magnetic metals Cr, Fe and Co too low in energy beside many of their compounds, so one that has been made can seem unstable, most of all where that element is among its competing phases.", "r²SCAN can give a metal moments that are too large, or that the real one lacks, and can choose the wrong order."], "values": {"anisotropy_constant_MJ_per_m3": null, "spin_magnetisation_T": 0.28, "orbital_moments_μB": {"spins along a": {"Hf": -0.004, "Fe1": 0.066, "Fe2": 0.06}}}, "structure": {"cell": {"a": 7.722}, "sites": [["Hf", "8c", 0.25, 0.25, 0.25], ["Fe", "2a", 0, 0, 0], ["Fe", "12d", 0.25, 0, 0.5], ["Si", "12e", 0.3217, 0, 0]], "relaxed_in": "r²SCAN", "starting_structure": "a calculated one from the Alexandria database"}, "ground_state": {"method": "r²SCAN", "program": "dft", "energy_above_hull_meV_per_atom": 69, "magnetic_order": "ferrimagnetic"}, "notes_on_the_results": {"notes": ["Spin–orbit coupling is added to the collinear state by second variation. In r²SCAN the spin moments within atomic spheres are Hf −0.11, Fe1 −2.08, Fe2 1.45, Si −0.03 μB.", "The crystal and its order are cubic, so to second order in the coupling no direction is favoured. The fourth-order constant that is left isn't calculated. In a metal it is usually some hundredths of a MJ/m³, but can be much more where an atom has a large orbital moment."]}, "run_times": {"this_property": ["r²SCAN single point with force-theorem magnetic anisotropy (17 atoms, 6×6×6 k-mesh, spin-polarised): 43 s on 16 vCPUs (Intel Xeon)."]}}